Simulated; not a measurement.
{"formula": "Sr2ZnSbN", "space_group": "P2_1/m", "property": "Seebeck coefficient against doping and temperature", "of": {"carriers": "holes"}, "method": {"name": "Boltzmann equation at a constant relaxation time, on HSE06's bands with spin–orbit coupling, as our own script fitted them to its levels and r²SCAN's", "program": "The DFT code and BoltzTraP2 26.3.1", "known_error": "In our tests on 16 doped crystals with gaps under 1 eV in r²SCAN, it missed 66 measured coefficients by 20 μV/K in the median, and nine in ten by under 70."}, "notes": ["BoltzTraP2 interpolated the bands from 608 k-points that symmetry leaves distinct, and misses further points near the edges by about 1 meV.", "Each mass is that of one parabolic band with as many holes and the same conductivity or Seebeck coefficient. Those are of the holes alone, and count the undoped crystal's own among them.", "While one sign of carrier conducts, the coefficient depends on how the relaxation time changes with energy, and not on its length. The second set of values has scattering in proportion to the density of states, which in doped crystals missed measurements by more, nearly always falling short, and sometimes had the wrong sign.", "Doping only moves the Fermi level in the static crystal's bands, which is crude at 10²¹ per cm³. Phonon drag and polarons are left out, and whether the crystal can be so doped or so heated isn't calculated.", "The remaining notes are on the crystal's structure and ground state.", "Without spin–orbit coupling, a narrow gap in r²SCAN+rVV10 of a compound of Sb, Te, Hg or Tl can be too wide as well as too narrow."], "caution": "Some of these results are doubtful; see the notes after them.", "structure": {"cell": {"a": 7.069, "b": 4.184, "c": 8.776, "beta": 108.42}, "sites": [["Sr", "2e", 0.1888, 0.25, 0.3687], ["Sr", "2e", 0.1959, 0.25, 0.9686], ["Zn", "2e", 0.5506, 0.25, 0.7585], ["Sb", "2e", 0.68, 0.25, 0.3011], ["N", "2e", 0.8327, 0.25, 0.8316]], "relaxed_in": "r²SCAN+rVV10", "starting_structure": "a calculated one from the Alexandria database"}, "values": {"net_doping_per_cm3": [1e+18, 1e+19, 1e+20, 1e+21], "seebeck_coefficient_microvolt_per_K": {"300 K": [391, 204, 73, null], "600 K": [495, 301, 136, null], "900 K": [535, 362, 182, null]}, "seebeck_coefficient_with_scattering_by_density_of_states_microvolt_per_K": {"300 K": [331, 150, 31, null], "600 K": [425, 232, 74, null], "900 K": [478, 288, 116, null]}, "seebeck_coefficient_by_axis_microvolt_per_K": {"best conducting": {"300 K": [392, 205, 75, null], "600 K": [498, 304, 139, null], "900 K": [548, 366, 187, null]}, "second": {"300 K": [389, 201, 70, null], "600 K": [488, 294, 126, null], "900 K": [493, 345, 161, null]}, "third": {"300 K": [378, 190, 50, null], "600 K": [462, 266, 89, null], "900 K": [374, 307, 119, null]}}, "conductivity_over_relaxation_time_1e18_per_ohm_m_s": {"300 K": [0.12, 1.2, 10, null], "600 K": [0.11, 1.1, 9.8, null], "900 K": [0.1, 0.98, 9.2, null]}, "conductivity_over_relaxation_time_by_axis_1e18_per_ohm_m_s": {"best conducting": {"300 K": [0.3, 2.9, 27, null], "600 K": [0.28, 2.7, 26, null], "900 K": [0.27, 2.6, 24, null]}, "second": {"300 K": [0.034, 0.33, 2.8, null], "600 K": [0.03, 0.3, 2.6, null], "900 K": [0.028, 0.26, 2.3, null]}, "third": {"300 K": [0.021, 0.2, 1.4, null], "600 K": [0.016, 0.15, 1.1, null], "900 K": [0.014, 0.12, 0.89, null]}}, "undoped_seebeck_coefficient_microvolt_per_K": {"600 K": 472, "900 K": 346}, "undoped_seebeck_coefficient_with_scattering_by_density_of_states_microvolt_per_K": {"600 K": 824, "900 K": 562}, "undoped_seebeck_coefficient_by_axis_microvolt_per_K": {"best conducting": {"600 K": 672, "900 K": 477}, "second": {"600 K": -310, "900 K": -205}, "third": {"600 K": 46, "900 K": -14}}, "undoped_conductivity_over_relaxation_time_1e18_per_ohm_m_s": {"600 K": 0.00061, "900 K": 0.028}, "undoped_conductivity_over_relaxation_time_by_axis_1e18_per_ohm_m_s": {"best conducting": {"600 K": 0.0014, "900 K": 0.066}, "second": {"600 K": 0.00026, "900 K": 0.011}, "third": {"600 K": 0.00017, "900 K": 0.007}}, "undoped_carriers_of_each_sign_per_cm3": {"600 K": 4400000000000000.0, "900 K": 2.2e+17}, "fermi_level_below_the_valence_band_top_eV": {"300 K": [-0.05, 0.02, 0.15, null], "600 K": [-0.16, -0.04, 0.13, null], "900 K": [-0.3, -0.12, 0.1, null]}, "conductivity_mass_in_electron_masses": {"300 K": [0.24, 0.24, 0.27, null], "600 K": [0.26, 0.26, 0.29, null], "900 K": [0.29, 0.29, 0.31, null]}, "seebeck_mass_in_electron_masses": {"300 K": [0.45, 0.46, 0.54, null], "600 K": [0.51, 0.51, 0.57, null], "900 K": [0.55, 0.56, 0.59, null]}, "highest_power_factor_over_relaxation_time_1e10_W_per_m_K2_s": {"300 K": 5.6, "600 K": 19, "900 K": 33}, "doping_at_that_power_factor_per_cm3": {"300 K": 2e+20, "600 K": 2e+20, "900 K": 2e+20}, "seebeck_coefficient_at_that_power_factor_microvolt_per_K": {"300 K": 57, "600 K": 110, "900 K": 137}, "with_a_coefficient_of_at_least_100_microvolt_per_K": {"highest_power_factor_over_relaxation_time_1e10_W_per_m_K2_s": {"300 K": 5.6}, "doping_at_that_power_factor_per_cm3": {"300 K": 4e+19}, "seebeck_coefficient_at_that_power_factor_microvolt_per_K": {"300 K": 113}}, "gap_of_these_bands_eV": 1.0}, "ground_state": {"method": "r²SCAN+rVV10", "program": "dft", "energy_above_hull_meV_per_atom": 0, "magnetic_order": "none"}, "notes_on_the_results": {"notes": ["The bands are r²SCAN's, corrected by a fit to HSE06's own levels at 39 k-points. Near the edges the fit misses a point that is left out of it by about 3 meV, on average.", "The bands have a gap of 1.00 eV, against a gap of 0.67 eV in r²SCAN with spin–orbit coupling.", "Within 0.3 eV of their top, the valence bands have maxima at Γ (one valley).", "The undoped crystal's own electrons and holes change the coefficient by 10 μV/K or more up to 10¹⁸ per cm³ at 900 K, and the second set's often at heavier doping and lower temperature too. Those values hang on the gap, and on giving electrons and holes the same relaxation time.", "The undoped values hang on the gap, and the coefficient above all on the assumption that electrons and holes have the same relaxation time. At 600 K they hold only for a perfect crystal, since a real one's defects can outnumber so few carriers. At 600 K the coefficient can be tens of μV/K off, since the sums count no state over 18 kT from the Fermi level. At 300 K the gap is too wide for the sums to give them.", "A null Seebeck coefficient at one doping is where the Fermi level would lie over 0.5 eV beyond the gap, which wasn't calculated.", "The values without an axis are for grains of all orientations side by side. In so low a symmetry the axes are the conductivity's principal ones, which are found anew at each doping and temperature. It can conduct under 5% as well along the third as it does at best, so the coefficient there is of little use, and a few carriers of the other sign can set it.", "The highest power factor is sought among the dopings of 10¹⁷ to 10²¹ per cm³ that give the coefficient the carriers' own sign, and leave the Fermi level within 0.5 eV of the gap. At 300 K its coefficient is under 100 μV/K in size, so the carriers' own conduction of heat would leave a poor thermoelectric."]}, "run_times": {"this_property": ["r²SCAN single point, 2 runs (10 atoms): 8 s (36 k-points) and 17 s (144 k-points) on 4 vCPUs (AMD EPYC).", "r²SCAN single point with band energies (10 atoms, 96 k-points, bands at 155 k-points): 12 s on 16 vCPUs (AMD EPYC).", "r²SCAN single point with band energies, 2 runs (10 atoms, 96 k-points): 9 s (bands at 15 k-points) and 9 s (bands at 10 k-points) on 4 vCPUs (AMD EPYC).", "r²SCAN+SOC single point with band energies, 9 runs (10 atoms, 72 k-points): from 13 s (bands at 8 k-points) to 43 s (bands at 127 k-points) on 16 vCPUs (AMD EPYC), summing to 4.0 min.", "Gaussian-process model of a hybrid's correction to the bands, 3 runs: 1 to 2 s each on 4 vCPUs (AMD EPYC), summing to 5 s.", "HSE06+SOC single point with band energies, 2 runs (10 atoms, 18 k-points, light settings): 72 s (bands at 13 k-points) and 94 s (bands at 18 k-points) on 16 vCPUs (AMD EPYC).", "BoltzTraP2, band interpolation and Boltzmann transport (10 atoms, 7 bands, 608 irreducible k-points): 21 s on 4 vCPUs (AMD EPYC).", "BoltzTraP2, band interpolation and search for valleys (10 atoms, 7 bands, 608 irreducible k-points): 16 s on 4 vCPUs (AMD EPYC).", "Together these used 1.9 vCPU-hours."]}}